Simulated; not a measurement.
{"formula": "TiMoF6", "space_group": "C2/m", "property": "effective masses", "method": {"name": "r²SCAN+U without spin–orbit coupling or phonons, as the bare bands' conductivity masses, averaged over each edge's carriers at 300 K", "program": "The DFT code and BoltzTraP2 26.3.1"}, "notes": ["A carrier's mass is the harmonic mean over directions.", "The distance to the next band is the least at one k-point, among the states within 0.1 eV of the edge.", "The moments are held in their order, which a real crystal may have lost at 300 K. Another order, even of nearly the same energy, can halve or double a heavy mass.", "Values are capped at 50 mₑ. A heavier mass is only rough, and the interpolation's noise can make it far too light.", "These masses can depend strongly on the U, and with the same U two codes differed by a quarter in one of our tests. Real carriers in such a crystal may hop as small polarons, which are left out.", "The remaining notes are on the crystal's structure and ground state.", "The gap in r²SCAN+U may be too narrow, but a U on Mo or W can also open a gap in a crystal that is really a metal.", "r²SCAN+U can choose the wrong magnetic order, or give one to a crystal that really has none.", "With a U, an order of the d orbitals can distort a crystal far more than it really does."], "caution": "Some of these results are doubtful; see the notes after them.", "values": {"electron_mass_mₑ": 7.4, "electron_masses_by_direction_mₑ": {"along a": 4.7, "normal to the ab plane": 5.8, "along b": "over 50"}, "electron_density_of_states_mass_mₑ": 9.0, "effective_density_of_conduction_states_at_300_K_per_cm3": 6.7e+20, "distance_to_the_next_conduction_band_of_its_spin_eV": 0.0, "hole_mass_mₑ": 14, "hole_masses_by_direction_mₑ": {"along b": 8.9, "normal to the ab plane": 9.2, "along a": "over 50"}, "hole_density_of_states_mass_mₑ": 14, "effective_density_of_valence_states_at_300_K_per_cm3": 1.3e+21, "distance_to_the_next_valence_band_of_its_spin_eV": 1.34}, "structure": {"cell": {"a": 7.855, "b": 8.085, "c": 5.58, "beta": 134.69}, "sites": [["Ti", "2a", 0, 0, 0], ["Mo", "2b", 0, 0.5, 0], ["F", "4g", 0, 0.2465, 0], ["F", "4i", 0.1902, 0, 0.8986], ["F", "4i", 0.297, 0, 0.4927]], "relaxed_in": "r²SCAN+U (U = 1.4 eV on Ti and 2.7 eV on Mo)", "starting_structure": "a calculated one from the Open Quantum Materials Database"}, "ground_state": {"method": "r²SCAN+U", "program": "dft", "energy_above_hull_meV_per_atom": 15, "magnetic_order": "antiferromagnetic", "kind_of_order_is_decided_in_this_method": false}, "notes_on_the_results": {"notes": ["Electrons: 4.67 mₑ along a, 5.75 normal to the ab plane and 60 along b, with a harmonic mean of 7.41. Their density-of-states mass, with all bands and valleys, is 8.96 mₑ. At the edge's own wavevector, the next band of its spin lies 0.14 eV higher. Among the states within 0.1 eV of the edge, that vertical distance falls to zero.", "Holes: 8.95 mₑ along b, 9.16 normal to the ab plane and 94000 along a, with a harmonic mean of 13.6. Their density-of-states mass, with all bands and valleys, is 13.7 mₑ. At the edge's own wavevector, the next band of its spin lies 1.34 eV lower. Among the states within 0.1 eV of the edge, that vertical distance is no smaller.", "The magnetic cell is twice as large as the crystal's primitive cell. That folds the bands, so the next band can be the same one, brought from another wavevector.", "The remaining notes are on the crystal's structure and ground state.", "The crystal's relaxation began in space group Fm-3m with 8 atoms in the primitive cell, and didn't keep that symmetry.", "The magnetic order is undecided, since the order that was lowest in rougher runs has no final run on this structure.", "The pattern of the opposed spins is in doubt, since the order that was lowest in rougher runs seems to lack a change of structure by which the ground state gained."], "on_the_method": {"known_error": "We have no test on magnets or on bands as narrow as its electrons' and holes', whose masses depend strongly on the functional and the U, and whose real carriers often hop as small polarons."}}, "run_times": {"this_property": ["r²SCAN+U single point with band energies, 4 runs (16 atoms, 192 k-points, spin-polarised): from 17 s (bands at 67 k-points) to 48 s (bands at 320 k-points) on 16 vCPUs (AMD EPYC), summing to 2.4 min.", "BoltzTraP2, band interpolation and Boltzmann transport (16 atoms, 6 bands, 324 irreducible k-points): 4 s on 4 vCPUs (AMD EPYC).", "Together these used 39 vCPU-minutes."]}}